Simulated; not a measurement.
{"fragment": "Br2", "formula": "Br2", "face": "Al₃Sc(111)", "about": "Part of a network of reactions for the thermal atomic layer deposition of Al3Sc on itself. The slab was cut from the crystal at rev-vdW-DF2's lattice (a = 4.094 Å), and is 7.3 Å thick, with its lowest 50% of atoms held and Al and Sc outermost. In rev-vdW-DF2 it had the lowest surface energy of 9 endings of 5 low-index faces that aren't polar, each in its smallest cell, at chemical potentials midway between those of the film's equilibria with its two neighbouring solids. In rev-vdW-DF2's tests of this slab with Cl, CO and an adatom, a finer k-mesh than the energies' moved an energy of adsorption by up to 0.03 eV (2.3%), a wider cell (where the site was the same) by 0.04 eV (2.8%), and more held layers by 0.11 eV (7.6%), where the percentages are of those energies' mean size.", "method": "Plane-wave PAW DFT. rev-vdW-DF2 made the structures and vibrations, from starts that learned potentials proposed, and r²SCAN+rVV10, optB88-vdW and RPBE are single points on those structures. optB88-vdW is close kin to rev-vdW-DF2, so their agreement shows little, and RPBE has no dispersion, so it binds large fragments too weakly. A star marks what is adsorbed. Each fragment is alone in its cell on a clean face, where a film that grows is crowded and rough. Energies are electronic, with no zero-point energy unless they say so. The slab is Al48Sc16, with its lowest 32 atoms held, in a cell of 1.16 nm² by 22.5 Å, with a dipole correction. Its k-mesh is 2×2 shifted for structures and 3×3 shifted for energies, which are extrapolated from a Gaussian smearing of 0.2 eV. Each energy had a search for lower electronic states. rev-vdW-DF2's also tested for a magnet, and the other methods have spin only where it found one. Free molecules and solids were relaxed in rev-vdW-DF2 too, in cells and meshes of their own, and each method has one cutoff for them and the slab. Atoms count as bonded within 1.22 times the sum of their covalent radii plus 0.1 Å, and hollows of different stacking aren't told apart. Wavenumbers are with the slab held still, so by the reduced mass the stretch of a bond to one of its atoms is too low, by up to about half where that atom is much the lighter.", "search": "The learned potential PET-MAD relaxed 40 starts, which were made by docking it at random sites. Another learned potential relaxed 48 more starts. DFT relaxed 2 of the proposed structures.", "known_errors": ["Against 9 binding energies of H, O and small molecules on Ru, Rh and Ir, derived from measurements, the mean absolute error was 0.33 eV (29% of the mean size) in rev-vdW-DF2, 0.49 (43%) in r²SCAN+rVV10, 0.33 (29%) in optB88-vdW and 0.29 (25%) in RPBE. In rev-vdW-DF2, all of them were too strong. RPBE's error is mostly that of NH₃ and two alkanes, which it binds too weakly or not at all. In rev-vdW-DF2, 7 differences between them of over 0.2 eV (0.61 on average) were 25% off, and 100% had the right sign. So rev-vdW-DF2 missed our pass mark (0.2 eV and 25%, with differences under 50% off and 85% right in sign). Trends between faces are barely tested. No measured case had a halogen, a precursor or a large ligand, or was on Mo or a compound.", "A random 75 early fragments were searched again, about three times as hard and from another seed. In rev-vdW-DF2 that found a state over 0.1 eV lower (3% of a mean formation energy) in 6 of them, by at most 0.8 eV. The larger ones among them had had about 50 to 65 starts on PET-MAD, where later ones have 112."], "first_starts_that_became_something_else_on_PET-MAD": {"2 Br*": 40}, "outcome": "No minimum was found in which it stays whole. In rev-vdW-DF2 the lowest of its starts relaxed to 2 Br*.", "run_times": ["a search for a fragment's poses with the learned potential PET-MAD (66 atoms): 169 s on 16 vCPUs (AMD EPYC).", "relaxations with a learned potential, and not DFT (66 atoms): 6 s on one shared H100.", "rev-vdW-DF2 relaxation of a slab, 3 runs (64 to 66 atoms): 17 to 62 s each on 16 vCPUs (AMD EPYC).", "rev-vdW-DF2 single point on a slab, with a search for lower electronic states, 2 runs (64 atoms): 12 to 119 s each on 16 vCPUs (AMD EPYC).", "r²SCAN+rVV10 single point on a slab, with a search for lower electronic states (64 atoms): 69 s on 16 vCPUs (AMD EPYC).", "optB88-vdW single point on a slab, with a search for lower electronic states (64 atoms): 29 s on 16 vCPUs (AMD EPYC).", "RPBE single point on a slab, with a search for lower electronic states (64 atoms): 25 s on 16 vCPUs (AMD EPYC)."]}